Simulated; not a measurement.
{"title": "A matched pair for the selective deposition of Ru: Ru(EtCp)₂, with pyrrole as the inhibitor, on TiN(100) and on SiOCH", "precursor": "Ru(EtCp)₂ [bis(ethylcyclopentadienyl)ruthenium]", "inhibitor": "pyrrole", "co-reactant": "H₂ [hydrogen]", "series": ["Selective deposition: Ru(EtCp)₂ [bis(ethylcyclopentadienyl)ruthenium], after each inhibitor, on two surfaces. The first is bare TiN(100), and the second is methylated amorphous SiO₂ (a model of SiOCH), with 2.8 Si–CH₃ and 1.4 OH per nm²"], "method": "Plane-wave PAW DFT, on periodic slabs. Learned potentials quenched any glass and proposed the poses and paths, and r²SCAN+rVV10 refined the lowest, so it gives the structures, bond lengths and charges. The other functionals' energies are single points on those structures, with hybrids only where the slab has a gap. A lower pose or path may exist, and only a few sorts of first reaction were searched. On a layer those were up to three sorts at what is left of the surface, and one attack on the inhibitor.", "known_errors": "Such calculations failed our test of whether they predict a measured selectivity. A kinetic rule, which we fixed beforehand, turned their energies into a call of growth on one surface, on the other, or with no selectivity. It was right for 22 of 50 published cases (44%), where always saying “no selectivity” is right for 25. Of the 25 selective cases it got 6 and had 3 backwards, and it called 9 of the other 25 selective. Where all the functionals agreed it was right for 19 of 38. On 24 further cases it got 11, as does that same guess. This tests the slabs, the energies and that rule together, and says nothing of any one energy's accuracy. The simpler comparisons of rates that are given here weren't tested themselves, and neither they nor the methods' agreement should be read as a forecast of whether or where a film grows. Each surface is one small, ideal patch, which is taken to stay as it is. A rate is that of the most reactive site that was found, however scarce, so a face with few such sites can seem as reactive as one with many. Steps, grain boundaries, dirt, later reactions, the precursor's decomposition in the gas and the growth of nuclei are left out, so a ratio of first steps' rates isn't a film's selectivity. This method's transition states missed our check against measurements: r²SCAN+rVV10 put 18 of 19, mostly of small molecules on silicon and metals, lower against the gas than experiments do, and was off by 0.38 eV on average (76% of their mean size, or 3.7 decades in a rate at 250 °C), and rev-vdW-DF2 by 0.30 eV (59%). A second check judged r²SCAN+rVV10's mean errors by pass marks that we fixed beforehand. Its measurements are mostly of small molecules, and its desorptions mostly of weakly bound ones, near 200 K. The 55 free-energy barriers to desorption from metals were 22% off, mostly too high, which passes, but is no better than guessing one value for all (rev-vdW-DF2 was 30% off, mostly too low, and misses). Without Au and Ag r²SCAN+rVV10's error is 32%, which would miss. The 31 on bare oxides and graphite were 18% off, which passes (rev-vdW-DF2 was 29% off, and misses). The 20 prefactors of desorption were 1.5 decades off, mostly too high, which only just passes, but is no better than guessing one value for all. The 16 free-energy barriers to a first reaction on metals were 26% off, mostly too low, which misses (rev-vdW-DF2 was 26% off, mostly too low, and misses). The 14 free-energy barriers to a layer's decomposition on metals were 51% off, mostly too high, which misses, and is no better than guessing one value for all (rev-vdW-DF2 was 50% off, and misses). The worst was four times too high, in a perfect layer that left its fragments no free site, and 3 more layers gave no value. The 10 chances that a precursor reacts at a collision were 4.2 decades off, too high in 8, which misses, and is no better than guessing one value for all (rev-vdW-DF2 was 4.0 decades off, too high in 8, and misses). About half of those references are our estimates from the dose that saturates a face, whereas the calculation is for its best site. The 12 chances that H₂ or CH₄ reacts at a collision with a metal were 1.6 decades off, too high in 12, which passes (rev-vdW-DF2 was 1.0 decades off, too high in 10, and passes). The 43 full layers' densities were 27% off, which misses. On metals the outcome was right for 42 of 43 molecules that react on heating, and 18 of 27 that leave whole, which misses. Another 5 of its slowest cases hadn't ended. No rate was checked for a precursor of Mo, Ru or Hf, on a native oxide, or for any precursor on a layer. The SiOCH slab may not be in its lowest form. ", "definitions": "Energies are electronic ones, in eV, with no zero-point term. A binding energy, a top and a reaction energy count from the surface and the molecule apart, and are negative where they lie lower. A reaction's top is its highest saddle, or what stands in for one, and its products may lie higher still. Its barrier is that top above the whole molecule's bound state, as it's given. No barrier was searched between that state and the gas or a path's start, so the desorption barrier is taken as the binding's size. A reaction's values are those of the site where its path was followed, and its product may lie lower at another. A table of the fastest reaction's rates takes each method's own fastest at each temperature. But on a layer each reaction's way in from the gas was followed too, and gives the top where it's the harder step. A layer's loss counts from the intact layer, with any co-reactant apart. It's that of one of the better-held molecules, so a weaker one may go sooner, and the last ones later. A method that has no value for it is given r²SCAN+rVV10's in the fates. Those and the uptakes are a freshly dosed layer's, before any co-reactant. A star marks what is bound to the surface, and ·H a molecule or ligand that has taken up a hydrogen.", "rates": {"about": "Rates are by transition-state theory, from each named method's energies on r²SCAN+rVV10's structures, with a value for each temperature. The spread is the range of the methods' logarithms. rev-vdW-DF2 and optB88-vdW are close kin, so their agreement shows little. Gases are ideal, with their translation, rigid rotation, symmetry number and spin. Calculated vibrations are r²SCAN+rVV10's harmonic ones, of the whole molecule and of the surface's light atoms that it engages. A small imaginary one counts as real, and any under 50 cm⁻¹ is raised to that. Estimated vibrations come from a rule of ours, which turns a gas's rigid motions into soft vibrations and is fitted to calculated ones, so their prefactors are only typical ones. On 919 calculated states, most of them outside that fit, it misses the free energy's thermal part by 12% on average (about 13-fold in a rate at 280 °C), and by far more with bulky ligands, so it's shifted to match a like calculated state where there is one. For a bulky precursor that is bonded or reacting on an insulator's layer, that shift instead comes from fits of ours to how tightly its structure is held, made on about 4,000 calculated states. With each face left out in turn, they miss those states' thermal part by 5% on average (about threefold in a rate at 250 °C). They're less sure in the most crowded states, and at a top that is no saddle. On a conductor's layer the same fits are used, and are less sure, since they were made on insulators. They're corrected there by half of their mean miss on the clean face, for that precursor or else for others. Every site is taken to cover 0.2 nm², to match the calculated one, to ignore its neighbours and to trap each molecule that strikes it while it's empty. Desorption follows from that by detailed balance. “At once” marks a constant over kT/h, about 10¹³ s⁻¹, where this theory fails and no spread is given. A reaction's rate is how fast an unreacted site is converted for good, if that were its only reaction. A product can fall back until its by-product leaves, or until a further step uses it up, which is assumed to take a second. Only the time that a site spends unreacted is counted, so a rate can exceed that step's. A layer's group that leaves as a molecule counts as lost only once it's in the gas. An H atom that splits off an arriving molecule on a metal is assumed not to return. The rate includes the wait for a molecule, so it can't exceed the collisions, and methods that all reach that limit may still differ on the barrier. Tunnelling, other conformers and a weakly bound molecule's free gliding are left out, so the spread isn't the whole error. These are single steps on an ideal face, and not rates of growth.", "celsius": [150, 250, 350], "pressures_Pa": {"precursor": 10, "inhibitor": 100, "co-reactant": 100}}, "surfaces": {"TiN(100)": {"is": "bare TiN(100)", "work_function_eV": {"r²SCAN+rVV10": 2.79}}, "SiOCH": {"is": "methylated amorphous SiO₂ (a model of SiOCH), with 2.8 Si–CH₃ and 1.4 OH per nm²", "note": "This is one patch of 1.5 nm² of one glass, whose sites differ from each other and from other patches'. It has strained small rings, and hollows about 5 Å deep. Its methyls are all on top, where a real low-k film also has them inside, and often pores.", "slab's_band_edges_from_the_vacuum_eV": {"r²SCAN+rVV10": {"highest_filled": -7.73, "lowest_empty": -1.43}, "HSE06-D3(BJ)": {"highest_filled": -8.57, "lowest_empty": -1.24}}}}, "precursor_on_the_clean_surfaces": {"TiN(100)": {"cell": "1.16 nm², 104 atoms before the gas, 3×3 k-points and 510 eV", "doubts": ["Some of these results are doubtful; see the notes after them."], "whole_molecule": {"held_by": "no bond or hydrogen bond, going by distances", "shortest_distances_Å": {"its C to the face's Ti": 2.78}, "bader_charge_of_the_bound_molecule_e": -0.08, "binding_energy_eV": {"r²SCAN+rVV10": -1.09, "rev-vdW-DF2": -0.86, "optB88-vdW": -1.1, "spread": "0.24 eV (22%)"}, "vibrations": "calculated", "desorption": {"log10_prefactor_per_second_at_250_C": 17.9, "log10_rate_constant_per_second": {"r²SCAN+rVV10": [5.9, 8.2, 9.8], "rev-vdW-DF2": [8.6, 10.4, 11.6], "optB88-vdW": [5.8, 8.2, 9.7], "spread": [2.2, 1.9]}}}, "fastest_reaction_by_r²SCAN+rVV10_at_250_C": {"equation": "Ru(EtCp)₂ → C₁₄H₁₇Ru* + H*, by C–H scission, on the face's metal atoms", "doubts": ["Some of these results are doubtful; see the notes after them."], "sort": "scission of one of its C–H bonds on the face's metal atoms", "lengths_at_its_top_Å": {"C–H, parting": 2.07}, "bader_charge_of_the_gas's_atoms_at_its_end_e": -1.14, "reaction_energy_eV": {"r²SCAN+rVV10": -0.68, "rev-vdW-DF2": -0.2, "optB88-vdW": -0.58, "spread": "0.48 eV (71%)"}, "vibrations": "calculated", "log10_prefactor_per_second_at_250_C": 13.2, "notes_on_the_results": {"doubts": ["By r²SCAN+rVV10 at 250 °C its H could return within a second, so its rate holds only if that H is carried off.", "On its path the molecule comes near its periodic image, so the values include that contact.", "Its reaction energy is that of a lower form of the product, to which no way was calculated."]}}, "other_reactions": [{"equation": "Ru(EtCp)₂ → C₁₄H₁₇Ru* + H*, by C–H scission, with the H going to the face's N", "doubts": ["Some of these results are doubtful; see the notes after them."], "r²SCAN+rVV10": {"reaction_energy_eV": -0.38}, "notes_on_the_results": {"doubts": ["At 250 °C its product mostly falls back.", "On its path the molecule comes near its periodic image, so the values include that contact."]}}, {"equation": "Ru(EtCp)₂ → Ru(EtCp)* + EtCp*", "r²SCAN+rVV10": {"reaction_energy_eV": -1.98}}], "notes_on_the_results": {"doubts": ["The program warned of the electronic state or energy of the bound molecule (density in vacuum)."]}}, "SiOCH": {"cell": "1.45 nm², 109 atoms before the gas, 1×1 k-points and 540 eV", "whole_molecule": {"held_by": "no bond or hydrogen bond, going by distances", "shortest_distances_Å": {"its C to the face's H": 2.1}, "bader_charge_of_the_bound_molecule_e": 0.03, "binding_energy_eV": {"r²SCAN+rVV10": -0.84, "rev-vdW-DF2": -0.77, "optB88-vdW": -1.1, "HSE06-D3(BJ)": -0.97, "ωB97M-V": -0.9, "spread": "0.33 eV (39%)"}, "vibrations": "calculated", "desorption": {"log10_prefactor_per_second_at_250_C": 17.3, "log10_rate_constant_per_second": {"r²SCAN+rVV10": [8.6, 10.3, 11.4], "rev-vdW-DF2": [9.3, 10.9, 11.9], "optB88-vdW": [5.5, 7.8, 9.3], "HSE06-D3(BJ)": [7.0, 9.0, 10.3], "ωB97M-V": [7.8, 9.6, 10.8], "spread": [3.8, 3.1, 2.6]}}}, "fastest_reaction_by_r²SCAN+rVV10_at_250_C": {"equation": "O–H* + Ru(EtCp)₂ → O–Ru(EtCp)* + EtCpH", "doubts": ["Some of these results are doubtful; see the notes after them."], "sort": "exchange of its EtCp with the face's O–H", "lengths_at_its_top_Å": {"O–H, parting": 1.24, "H–C, forming": 1.35, "Ru–O, forming": 2.17}, "reaction_energy_with_the_by_product_in_the_gas_eV": {"r²SCAN+rVV10": 1.98, "rev-vdW-DF2": 1.89, "optB88-vdW": 1.57, "HSE06-D3(BJ)": 1.96, "ωB97M-V": 2.02, "spread": "0.45 eV (23%)"}, "desorption_barrier_of_the_by_product_eV": {"r²SCAN+rVV10": 1.73, "rev-vdW-DF2": 1.62, "optB88-vdW": 1.71, "HSE06-D3(BJ)": 1.57, "ωB97M-V": 1.57, "spread": "0.16 eV (9%)"}, "vibrations": "calculated", "log10_prefactor_per_second_at_250_C": 12.2, "notes_on_the_results": {"doubts": ["A stretch of its way has no located saddle, and a higher one may lie there."]}}}}, "inhibitor_on_the_clean_surfaces": {"TiN(100)": {"cell": "1.16 nm², 104 atoms before the gas, 3×3 k-points and 510 eV", "whole_molecule": {"held_by": "no bond or hydrogen bond, going by distances", "shortest_distances_Å": {"its C to the face's Ti": 2.96}, "bader_charge_of_the_bound_molecule_e": 0.01, "binding_energy_eV": {"r²SCAN+rVV10": -0.8, "rev-vdW-DF2": -0.67, "optB88-vdW": -0.77, "spread": "0.13 eV (16%)"}, "vibrations": "calculated", "desorption": {"log10_prefactor_per_second_at_250_C": 16.1, "log10_rate_constant_per_second": {"r²SCAN+rVV10": [7.8, 9.4, 10.5], "rev-vdW-DF2": [9.4, 10.7, 11.6], "optB88-vdW": [8.1, 9.7, 10.7], "spread": [1.6, 1.3, 1.1]}}}, "fastest_reaction_by_r²SCAN+rVV10_at_250_C": {"equation": "pyrrole → NC₄H₄* + H*, by N–H scission, with the H going to the face's N", "doubts": ["Some of these results are doubtful; see the notes after them."], "sort": "scission of its N–H bond at the face's N", "lengths_at_its_top_Å": {"N–H, parting": 1.37, "H–N, forming": 1.22}, "bader_charge_of_the_gas's_atoms_at_its_end_e": -0.34, "vibrations": "calculated", "log10_prefactor_per_second_at_250_C": 12.5, "notes_on_the_results": {"doubts": ["By r²SCAN+rVV10 at 250 °C its H could return within a second, so its rate holds only if that H is carried off."]}}, "other_reactions": [{"equation": "pyrrole → C₄H₄N* + H*, by C–H scission, with the H going to the face's N", "notes_on_the_results": {"doubts": ["At 250 °C its product mostly falls back."]}}, {"equation": "pyrrole → C₄H₄N* + H*, by C–H scission, on the face's metal atoms"}]}, "SiOCH": {"cell": "1.45 nm², 109 atoms before the gas, 1×1 k-points and 540 eV", "whole_molecule": {"held_by": "1 hydrogen bond between its H and the face's O", "shortest_distances_Å": {"its H to the face's O": 2.13}, "bader_charge_of_the_bound_molecule_e": 0.03, "binding_energy_eV": {"r²SCAN+rVV10": -0.69, "rev-vdW-DF2": -0.64, "optB88-vdW": -0.81, "HSE06-D3(BJ)": -0.75, "ωB97M-V": -0.71, "spread": "0.17 eV (25%)"}, "vibrations": "calculated", "desorption": {"log10_prefactor_per_second_at_250_C": 16.1, "log10_rate_constant_per_second": {"r²SCAN+rVV10": [9.2, 10.6, 11.5], "rev-vdW-DF2": [9.9, 11.1, 11.9], "optB88-vdW": [7.9, 9.5, 10.5], "HSE06-D3(BJ)": [8.6, 10.1, 11.0], "ωB97M-V": [9.0, 10.4, 11.3], "spread": [2.0, 1.6, 1.4]}}}, "fastest_reaction_by_r²SCAN+rVV10_at_250_C": {"equation": "OH* + pyrrole → NC₄H₄* + H₂O", "sort": "condensation of its N–H with the face's O–H group", "lengths_at_its_top_Å": {"N–H, parting": 1.39, "Si–O, parting": 1.79, "H–O, forming": 1.13, "Si–N, forming": 2.03}, "reaction_energy_with_the_by_product_in_the_gas_eV": {"r²SCAN+rVV10": 0.39, "rev-vdW-DF2": 0.37, "optB88-vdW": 0.28, "HSE06-D3(BJ)": 0.3, "ωB97M-V": 0.32, "spread": "0.11 eV (28%)"}, "desorption_barrier_of_the_by_product_eV": {"r²SCAN+rVV10": 0.38, "rev-vdW-DF2": 0.33, "optB88-vdW": 0.4, "HSE06-D3(BJ)": 0.34, "ωB97M-V": 0.36, "spread": "0.07 eV (18%)"}, "vibrations": "calculated", "log10_prefactor_per_second_at_250_C": 11.7}, "other_reactions": [{"equation": "pyrrole → NC₄H₄* + H*, by N–H scission, opening one of the face's Si–O bonds", "notes_on_the_results": {"doubts": ["At 250 °C its product mostly falls back."]}}]}}, "inhibitor_layers": {"TiN(100)": {"form": "a layer of C₄H₄N from pyrrole, held by N–Ti bonds (pyrrole → C₄H₄N* + ½ H₂)", "molecules_in_the_cell": 7, "molecules_per_nm2": 3.9, "height_Å": 4.4, "bonds_to_the_face": {"C–Ti": {"for_each_molecule": 0.4, "mean_Å": 2.6}, "N–Ti": {"for_each_molecule": 1.0, "mean_Å": 2.07}}, "share_of_the_face_hidden_from_above": 0.86, "widest_opening_from_above_Å": 1.8, "widest_opening_with_one_missing_Å": 3.9, "energy_of_adding_the_first_eV": {"r²SCAN+rVV10": -1.28, "rev-vdW-DF2": -1.03, "optB88-vdW": -1.18, "spread": "0.25 eV (20%)"}, "loss_by_H₂": {"equation": "C₄H₄N* + H₂ → pyrrole + H*", "doubts": ["Some of these results are doubtful; see the notes after them."], "reaction_energy_with_the_by_product_in_the_gas_eV": {"r²SCAN+rVV10": 1.05, "rev-vdW-DF2": 0.96, "optB88-vdW": 1.14, "spread": "0.18 eV (17%)"}, "vibrations": "calculated", "log10_rate_per_molecule_per_second": {"r²SCAN+rVV10": [-6.4, -4.5, -3.2], "rev-vdW-DF2": [-6.9, -4.9, -3.6], "optB88-vdW": [-7.0, -5.0, -3.6], "spread": [0.6, 0.5, 0.4]}, "notes_on_the_results": {"doubts": ["A path with a saddle 0.15 eV lower was passed over, for its poorer product or its other stages.", "This is of H₂'s binding. The face has rearranged under the bound molecule, in that 1 of its Ti–C bonds parted. The binding includes that, and no barrier to it was searched for."]}}}, "SiOCH": {"no_layer": "No layer was built, since by r²SCAN+rVV10 the whole molecule leaves within a second even at 100 °C, and no reaction that was found would leave a lasting product within an hour at 1 kPa and up to 400 °C."}}, "precursor_on_a_layer_with_one_molecule_missing": {"TiN(100)": "Its search failed, or found no lasting reaction though the full layer's did, so no value is given."}, "run_times": {"about": "Measured hours of all the calculations that this pair draws on, most of which other records share. A card is a GPU.", "programs": ["dft", "dft", "PET-MAD-S 1.6.0", "simple-dftd3 1.7"], "r²SCAN+rVV10": {"core_hours": 1568.86, "card_hours": 0.32}, "rev-vdW-DF2": {"core_hours": 144.06}, "optB88-vdW": {"core_hours": 146.18}, "HSE06-D3(BJ)": {"core_hours": 0.16, "card_hours": 0.07}, "ωB97M-V": {"core_hours": 0.43, "card_hours": 0.16}, "searches, and other runs": {"core_hours": 626.68, "card_hours": 0.22}}}